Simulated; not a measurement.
{"series": "Guests making the same hops into vacancies of amorphous WSi₂, in which only the guest changes", "guest": "K", "host": "amorphous WSi₂", "what": "One K atom on a site of W, hopping into a vacancy of that site's element beside it. A real glass needn't diffuse by vacancies, which can close up, above all when it's warm.", "method": "Plane-wave PAW DFT in our DFT code, in neutral cells at the host's own lattice, with a Gaussian smearing of 0.1 eV and no vibrational terms. r²SCAN relaxed the atoms to about 0.025 eV/Å, and ran climbing-image elastic bands to 0.06, at the one k-point (¼, ¼, ¼) and without the program's default test that a top has only one unstable direction. Its energies are single points with a search for lower electronic states, on a shifted 2×2×2 mesh, with a smooth cutoff centred on 510 eV, and are extrapolated to no smearing. PBEsol and RPBE have the same structures, scaled to the host's volume in that functional, with no relaxation or search of their own, so a very low barrier can come out negative. They start from r²SCAN's state, or for a foreign guest from V to Ni afresh, with a moment on it.", "search": "The learned potential PET-MAD-S 1.6 tried 24 random vacancies, each with up to three of its nearest like atoms. 23 stayed open at both ends of a hop with a barrier, and each took its easiest such hop. r²SCAN ran 12 of them for the host's own atom, and these are among those that it confirmed. So they aren't a fair sample of all its sites, and probably favour that atom over a guest. A guest starts from that atom's band. The potential also relaxed three bowed paths for it, and r²SCAN ran the lowest that went another way, if that was about as low. Other neighbours' hops, and the vacancy's way back round the guest, weren't tried.", "definitions": "The substitution energy is that of exchanging a host atom for the guest, with both elements as reservoirs. It and the binding count from any lower state to which the host relaxed once its atom was put back (host_settled_by_eV). A vacancy's formation energy is against its own element too. The binding is positive where the guest makes the vacancy cheaper to form. The barrier is the path's top over its start. The activation over the host's own atom is the guest's barrier, less that atom's on the same hop and less the binding. An element's reference is its crystal, relaxed in each functional: body-centred cubic K; body-centred cubic W. A rate is (kT/h) exp(−barrier/kT), with that prefactor assumed, for a guest that is already at the start. It ignores the hop back, and so is no rate of diffusion. Neighbours lie within 0.45 Å of the sum of the two covalent radii. Charges and volumes are Bader's, and are null where the program warned of unstable basins at or beside the guest, and for Be, whose charges proved erratic. Moments are Hirshfeld's, and in a host that is otherwise no magnet a small one on the cell alone may be an artefact. atoms_near lists those within 3.6 Å of the guest, by their x, y and z from it in Å. band is at the one k-point, and gives each image's distance of the guest from its start in Å, and its energy in eV. Of the other bands, an unfinished one was usually stopped as too high, so its top is no saddle, and one to no well ends under 0.05 eV below its top. band's_warnings are the program's own codes. estimated_change_at_a_relaxed_volume_eV comes from the pressures and the bulk modulus, and isn't included in any value.", "lab_check": "This sort of host hasn't been checked. In metallic glasses, changes between guests in the main method's mean activation over the host's own atom missed those in measured activation energies of diffusion by 105% of their size.", "known_errors": "Sites differ, and one guest's barriers in one host scatter by a median 60% of their mean. A missed path leaves a barrier too high. Twice as many bowed paths from another seed moved 48 barriers by a mean of 0.000 eV (0.0% of their mean size). Going from the one k-point to the mesh moved 1309 barriers of voids and vacancies by a mean of 0.05 eV (5% of their mean size), and a 3×3×3 mesh then moved 16 voids' barriers by a mean of 0.02 eV (1% of their mean size). VASP's r²SCAN, on the same structures, differed from 23 barriers by a mean of 0.005 eV (0.5% of their mean size). The test of a top's order left 13 voids' barriers unchanged, 12 of them in metallic glasses. Three more, in trial cells of nitrides, gave no comparison, as the repeat found a lower start. No larger cell was tried.", "the_host": {"cells": "3 periodic cells with no surface, chosen from four or five for a low energy and no strong Bragg peak, though so small a cell can be partly ordered or demixed. Learned potentials quenched them from the melt (NEP89, under 1 GPa, at about 2 and 10 K/ps). The learned PET-MAD-S 1.6 annealed each briefly and kept whichever of 580 or more local disturbances, swaps of unlike atoms among them, lowered it, and r²SCAN relaxed it to about zero stress. Such a glass can still settle further, and a deposited film can be more porous, less pure or crystalline.", "atoms_in_a_cell": {"Si": 72, "W": 36}, "in_r²SCAN_without_spin": {"density_g_cm3": 9.02, "one_cell's_rough_bulk_modulus_GPa": 180, "states_at_the_Fermi_level_per_eV_and_atom": 0.32, "mean_Bader_charges_e": {"Si": -0.1, "W": 0.2}}}, "over_the_hops": {"on_W_sites": {"substitution_energy_eV": {"count": 4, "mean": {"r²SCAN": 3.93, "PBEsol": 3.95, "RPBE": 4.07}, "r²SCAN's_range": [2.88, 4.67], "r²SCAN's_standard_error": 0.38, "methods'_agreement_beyond_0.05_eV": {"on_each_member's_sign": {"agree": 4, "disagree": 0}, "on_each_pair's_order": {"agree": 5, "disagree": 0, "too_close_to_tell": 1}}}, "binding_to_the_vacancy_eV": {"count": 2, "mean": {"r²SCAN": 2.56, "PBEsol": 2.23, "RPBE": 2.29}, "r²SCAN's_range": [2.55, 2.56], "r²SCAN's_standard_error": 0.0, "methods'_agreement_beyond_0.05_eV": {"on_each_member's_sign": {"agree": 2, "disagree": 0}, "on_each_pair's_order": {"agree": 0, "disagree": 0, "too_close_to_tell": 1}}}, "barrier_eV": {"count": 2, "mean": {"r²SCAN": 1.32, "PBEsol": 1.44, "RPBE": 1.29}, "r²SCAN's_range": [0.87, 1.76], "r²SCAN's_standard_error": 0.45, "methods'_agreement_beyond_0.05_eV": {"on_each_member's_sign": {"agree": 2, "disagree": 0}, "on_each_pair's_order": {"agree": 1, "disagree": 0}}}, "activation_over_the_host's_own_atom_eV": {"count": 1, "mean": {"r²SCAN": -4.0, "PBEsol": -3.53, "RPBE": -3.62}, "methods'_agreement_beyond_0.05_eV": {"on_each_member's_sign": {"agree": 1, "disagree": 0}}}}}, "hops": [{"hop": 1, "cell": 1, "between_sites_of": "W", "left_the_site": "With no vacancy beside it, the guest slid 1.3 Å off the site.", "no_binding": "Beside the vacancy the guest led to an arrangement that is lower for the host's own atom too, and that gain would count as binding.", "doubts": ["At the start, the guest lies over 1 Å from its place in the hop of the host's own atom."], "barrier_eV": {"r²SCAN": 1.76, "PBEsol": 1.95, "RPBE": 1.81}, "end_over_start_eV": {"r²SCAN": -0.03, "PBEsol": -0.21, "RPBE": -0.07}, "substitution_energy_eV": {"r²SCAN": 3.94, "PBEsol": 4.08, "RPBE": 4.0}, "barrier_of_the_host's_own_atom_eV": {"r²SCAN": 3.1, "PBEsol": 2.87, "RPBE": 2.85}, "vacancy's_formation_energy_with_no_guest_eV": {"PBEsol": 0.67, "RPBE": 0.39}, "log10_of_the_hop's_rate_per_s": {"100 °C": {"r²SCAN": -10.9, "PBEsol": -13.5, "RPBE": -11.5, "spread": 2.6}, "400 °C": {"r²SCAN": -0.1, "PBEsol": -1.5, "RPBE": -0.4, "spread": 1.4}}, "in_r²SCAN": {"with_no_vacancy": {"distance_from_the_site_Å": 1.3, "neighbours": {"Si": {"count": 11, "shortest_Å": 2.79, "mean_Å": 3.14}, "W": {"count": 5, "shortest_Å": 3.39, "mean_Å": 3.7}}, "charge_e": 0.65, "volume_Å³": 15.3, "moment_μB": 0.0}, "at_the_start": {"neighbours": {"Si": {"count": 10, "shortest_Å": 2.79, "mean_Å": 3.06}, "W": {"count": 4, "shortest_Å": 3.44, "mean_Å": 3.54}}, "charge_e": 0.63, "volume_Å³": 15.1, "moment_μB": 0.0, "atoms_near": "Si 2.79 -0.14 0.11; Si -2.09 -0.32 -1.83; Si -1.18 -2.27 1.30; Si 2.02 2.19 0.37; Si -2.61 0.30 1.46; Si -0.20 -0.41 -3.09; Si 1.58 -2.60 0.77; Si -0.13 1.40 2.86; Si 1.78 0.98 -2.59; W -2.85 1.82 -0.60; Si -0.04 -3.10 -1.49; W -0.24 3.21 1.22; W -1.25 -0.79 3.26"}, "at_the_top": {"neighbours": {"Si": {"count": 10, "shortest_Å": 2.67, "mean_Å": 3.03}, "W": {"count": 1, "shortest_Å": 3.72, "mean_Å": 3.72}}, "charge_e": 0.62, "volume_Å³": 15.7, "moment_μB": 0.0}, "moving_most_across_the_top": "the guest", "at_the_end": {"neighbours": {"Si": {"count": 11, "shortest_Å": 2.72, "mean_Å": 3.07}, "W": {"count": 3, "shortest_Å": 3.41, "mean_Å": 3.6}}, "charge_e": 0.63, "volume_Å³": 15.0, "moment_μB": 0.0}, "jump_Å": 2.98, "neighbours_left_behind": 8, "other_atoms_that_moved_over_1_Å": ["Si 2.9", "Si 1.8", "Si 1.5", "Si 1.4", "Si 1.4", "Si 1.2"], "band": [[0.0, 0.0], [0.3, 0.26], [0.6, 0.46], [0.7, 1.35], [0.7, 1.68], [1.4], [2.6, 1.21], [2.8, 1.11], [2.8, 0.34], [2.9, 0.43], [3.0, 0.12]], "moved_with_spin": false, "rise_in_the_cell's_pressure_from_start_to_top_GPa": 1.39, "estimated_change_at_a_relaxed_volume_eV": {"barrier": -0.17}}}, {"hop": 2, "cell": 1, "between_sites_of": "W", "doubts": ["Some of these results are doubtful; see the notes after them."], "barrier_eV": {"r²SCAN": 0.87, "PBEsol": 0.92, "RPBE": 0.77}, "end_over_start_eV": {"r²SCAN": -0.31, "PBEsol": -0.47, "RPBE": -0.38}, "substitution_energy_eV": {"r²SCAN": 4.67, "PBEsol": 4.55, "RPBE": 4.74}, "binding_to_the_vacancy_eV": {"r²SCAN": 2.55, "PBEsol": 2.02, "RPBE": 2.16}, "activation_over_the_host's_own_atom_eV": {"r²SCAN": -4.0, "PBEsol": -3.53, "RPBE": -3.62}, "barrier_of_the_host's_own_atom_eV": {"r²SCAN": 2.32, "PBEsol": 2.43, "RPBE": 2.23}, "vacancy's_formation_energy_with_no_guest_eV": {"r²SCAN": 2.34, "PBEsol": 2.19, "RPBE": 1.98}, "log10_of_the_hop's_rate_per_s": {"100 °C": {"r²SCAN": 1.1, "PBEsol": 0.5, "RPBE": 2.5, "spread": 2.0}, "400 °C": {"r²SCAN": 6.6, "PBEsol": 6.3, "RPBE": 7.4, "spread": 1.1}}, "in_r²SCAN": {"with_no_vacancy": {"distance_from_the_site_Å": 0.7, "neighbours": {"Si": {"count": 9, "shortest_Å": 2.6, "mean_Å": 2.93}, "W": {"count": 8, "shortest_Å": 2.87, "mean_Å": 3.43}}, "charge_e": null, "moment_μB": 0.0}, "at_the_start": {"neighbours": {"Si": {"count": 10, "shortest_Å": 2.75, "mean_Å": 3.06}, "W": {"count": 6, "shortest_Å": 3.16, "mean_Å": 3.54}}, "charge_e": 0.62, "volume_Å³": 14.8, "moment_μB": 0.0, "atoms_near": "Si -2.27 -0.15 -1.54; Si -0.30 -0.75 2.74; Si 1.67 -2.32 -0.35; Si -1.11 2.50 -1.03; Si 1.89 1.81 -1.34; Si -0.48 0.44 -3.06; W 2.25 -1.15 1.90; Si -2.99 -0.63 0.95; Si 0.41 -1.94 -2.52; Si 1.13 2.97 0.62; W 0.76 1.53 2.93; Si -1.34 2.79 1.49; W 3.51 -0.10 -0.63"}, "at_the_top": {"neighbours": {"Si": {"count": 10, "shortest_Å": 2.72, "mean_Å": 3.02}, "W": {"count": 1, "shortest_Å": 3.51, "mean_Å": 3.51}}, "charge_e": null, "moment_μB": 0.0, "atoms_near": "Si 2.64 -0.21 -0.64; Si -1.38 1.93 -1.59; Si -2.38 1.43 0.80; Si -2.58 -0.18 -1.30; Si 0.50 1.28 2.55; Si -0.32 -1.72 2.37; Si -0.95 -2.87 -0.39; Si 1.27 -0.13 -2.78; Si 1.03 -2.58 -1.69; W 2.97 0.86 1.66; Si -1.11 -0.75 -3.33"}, "moving_most_across_the_top": "the guest", "at_the_end": {"neighbours": {"Si": {"count": 13, "shortest_Å": 2.76, "mean_Å": 3.16}, "W": {"count": 4, "shortest_Å": 3.67, "mean_Å": 3.76}}, "charge_e": 0.64, "volume_Å³": 15.1, "moment_μB": 0.0}, "jump_Å": 3.08, "neighbours_left_behind": 10, "other_atoms_that_moved_over_1_Å": ["Si 1.9", "Si 1.6"], "band": [[0.0, 0.0], [0.0, 0.02], [0.4, 0.15], [1.1, 0.59], [1.6, 0.74], [2.1, 0.8], [2.4, 0.75], [2.7, 0.32], [3.0, -0.16], [3.0, -0.28], [3.1, -0.35]], "other_bands'_tops_eV": ["0.83"], "moved_with_spin": false, "rise_in_the_cell's_pressure_from_start_to_top_GPa": 0.74, "estimated_change_at_a_relaxed_volume_eV": {"barrier": -0.09}}, "notes_on_the_results": {"doubts": ["At the start, a host atom lies over 1 Å from its place in the hop of the host's own atom.", "At the end, a host atom lies over 1 Å from its place in the hop of the host's own atom."]}}, {"hop": 3, "cell": 2, "between_sites_of": "W", "no_barrier": "From both sites the guest relaxed to within 1 Å of one place, so it makes no hop between them.", "left_the_site": "With no vacancy beside it, the guest slid 1.0 Å off the site.", "doubts": ["At the start, the guest lies over 1 Å from its place in the hop of the host's own atom."], "substitution_energy_eV": {"r²SCAN": 2.88, "PBEsol": 3.11, "RPBE": 3.27}, "binding_to_the_vacancy_eV": {"r²SCAN": 2.56, "PBEsol": 2.45, "RPBE": 2.42}, "barrier_of_the_host's_own_atom_eV": {"r²SCAN": 1.42, "PBEsol": 1.6, "RPBE": 1.46}, "vacancy's_formation_energy_with_no_guest_eV": {"PBEsol": 1.51, "RPBE": 1.26}, "in_r²SCAN": {"with_no_vacancy": {"distance_from_the_site_Å": 1.0, "neighbours": {"Si": {"count": 10, "shortest_Å": 2.78, "mean_Å": 3.14}, "W": {"count": 6, "shortest_Å": 2.6, "mean_Å": 3.44}}, "charge_e": 0.58, "volume_Å³": 14.2, "moment_μB": 0.0}, "at_the_start": {"neighbours": {"Si": {"count": 9, "shortest_Å": 3.02, "mean_Å": 3.17}, "W": {"count": 5, "shortest_Å": 3.45, "mean_Å": 3.63}}, "charge_e": 0.69, "volume_Å³": 16.2, "moment_μB": 0.0, "atoms_near": "Si -1.55 -2.20 1.38; Si 2.34 0.93 1.72; Si -1.02 0.28 2.92; Si 2.50 -1.64 -0.88; Si 2.63 0.72 -1.53; Si -3.07 0.75 0.02; Si -0.22 1.43 -2.86; Si -1.02 -1.72 -2.72; Si -1.51 2.80 1.14; W -2.44 0.37 -2.41; W 0.53 2.47 2.47; W 1.45 -0.66 -3.17"}}}, {"hop": 4, "cell": 3, "between_sites_of": "W", "no_barrier": "From both sites the guest relaxed to within 1 Å of one place, so it makes no hop between them.", "no_binding": "The guest's places with and without the vacancy are 1.1 Å apart, so the difference between two sites might count as binding.", "doubts": ["At the start, the guest lies over 1 Å from its place in the hop of the host's own atom."], "substitution_energy_eV": {"r²SCAN": 4.21, "PBEsol": 4.05, "RPBE": 4.25}, "barrier_of_the_host's_own_atom_eV": {"r²SCAN": 2.56, "PBEsol": 2.48, "RPBE": 2.4}, "vacancy's_formation_energy_with_no_guest_eV": {"r²SCAN": 1.39, "PBEsol": 1.53, "RPBE": 1.28}, "in_r²SCAN": {"with_no_vacancy": {"distance_from_the_site_Å": 0.8, "neighbours": {"Si": {"count": 11, "shortest_Å": 2.79, "mean_Å": 3.06}, "W": {"count": 6, "shortest_Å": 2.86, "mean_Å": 3.57}}, "charge_e": 0.58, "volume_Å³": 13.9, "moment_μB": 0.0}, "at_the_start": {"neighbours": {"Si": {"count": 9, "shortest_Å": 2.93, "mean_Å": 3.25}, "W": {"count": 5, "shortest_Å": 3.3, "mean_Å": 3.65}}, "charge_e": 0.7, "volume_Å³": 16.7, "moment_μB": 0.0, "atoms_near": "Si 1.82 -0.50 2.24; Si 2.51 0.43 -1.65; Si -2.34 -1.34 -1.43; Si -2.29 -0.55 2.00; Si 0.11 2.89 -1.52; W -3.26 0.51 -0.20; Si -0.22 0.00 -3.30; W 2.15 2.63 -0.14; Si 0.88 -3.31 -0.54; Si -0.25 -0.65 3.45; Si -2.34 0.82 -2.55; W -0.41 -2.48 -2.55; Si 2.01 -1.81 -2.38"}}}], "run_times": ["r²SCAN relaxations and elastic bands in our DFT code, for a hop into a vacancy, 4 runs (107 atoms): 31 to 55 s each on one H200.", "searches for lower electronic states, and single points in r²SCAN, PBEsol and RPBE, in our DFT code, 6 runs (107 to 108 atoms): 21 to 77 s each on one H200.", "a search for paths on the learned potential PET-MAD-S 1.6, 4 runs (107 atoms): 56 to 922 s each on 4 vCPUs (AMD EPYC).", "r²SCAN relaxations and elastic bands in our DFT code, for a hop into a vacancy, 4 runs (107 atoms): 17 to 104 s each on one H100.", "searches for lower electronic states, and single points in r²SCAN, PBEsol and RPBE, in our DFT code, 9 runs (107 to 108 atoms): 24 to 64 s each on one H100.", "r²SCAN relaxations in our DFT code, of a guest on the host's site, 4 runs (108 atoms): 160 to 280 s each on 8 vCPUs (AMD EPYC 9755).", "r²SCAN relaxation of an element's crystal in our DFT code, 2 runs (1 atoms): 8 to 9 s each on 8 vCPUs (AMD EPYC).", "PBEsol relaxation of an element's crystal in our DFT code, 2 runs (1 atoms): 7 s each on 8 vCPUs (AMD EPYC).", "RPBE relaxation of an element's crystal in our DFT code, 2 runs (1 atoms): 8 s each on 8 vCPUs (AMD EPYC)."]}